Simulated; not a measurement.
{"molecule": "SnI4", "what": "The cross section and rate for the ionisation of tin tetraiodide by electrons, with its polarisability, in the gas", "formula": "I4Sn", "about": "Each species is calculated as one molecule in vacuum, in its lowest form found. Molecules are chosen to fill series, and some have never been made.", "series": ["The ions of MI4, in the gas", "The ions of SnI3X, in the gas", "The ions of SnX4, in the gas", "The ions of SnH₄₋ₙIₙ, in the gas", "The ions of SnMe₄₋ₙIₙ, in the gas", "The ions of SnF₄₋ₙIₙ, in the gas", "The ions of SnCl₄₋ₙIₙ, in the gas", "The ions of SnBr₄₋ₙIₙ, in the gas", "The ions of SnIₙ, in the gas"], "method": {"structure": "The lowest form found of the neutral, a singlet, from starts that the learned potential OrbMol-v2 proposed. It was relaxed in ωB97X-D3(BJ), in PySCF.", "cross_section": "The binary-encounter-Bethe (BEB) model of Kim and Rudd (Phys. Rev. A 50, 3954), a formula with no fitted constant, on the binding and kinetic energies of Hartree–Fock orbitals from PySCF 2.15.1. Those are in def2-TZVP. The level with the largest share (65%) of the orbital that ωB97X-D3(BJ)'s ion lacks is moved to ωB97M-V's vertical ionisation energy, as is any that lies above that, and the others keep Hartree–Fock's energies, which are often too deep. The rates depend strongly on those levels, so they're rougher than the peak. It's the total over all the ions that a collision gives, but leaves out excitation followed by autoionisation. Orbitals of like energies are listed together. Atoms beyond Ne have that basis uncontracted, and SBKJC core potentials, after Huo and Kim (Chem. Phys. Lett. 319, 576). Ionisation from those cores is left out.", "on_G₀W₀'s_levels": "The same sum, on ωB97X-D3(BJ)'s orbitals in that basis, with their binding energies from PySCF's G₀W₀ (density-fitted, by analytic continuation), and with no level moved. Each estimates a band of the photoelectron spectrum, without spin–orbit coupling, though beyond about 20 eV a real band often breaks up into satellites. Levels that DFT puts deeper than 40 eV only keep DFT's energies, and are marked so. A level's make-up is Löwdin's, in the free atoms' orbitals.", "dipole_and_polarisability": "ωB97M-V without its VV10 term, in PySCF, with all electrons in x2c-TZVPPall and diffuse functions. The polarisability is the electronic part alone, from the dipole in small static fields."}, "checks_against_measurements": ["On 13 measured peak cross sections of main-group molecules (etchants, CO2 and halides of Si, Ga, Ge and Sn), BEB on Hartree–Fock's levels is off by a mean of 1.54 Å² (20.6%), and it misses the limits that were set beforehand (20% in values, 50% in their differences, and 85% of those with the right sign). Its mean signed error is -9.8%, and its largest is 3.71 Å². Its differences between related molecules are 38% off, and 10 of the 11 that are clearly not zero have the right sign. On those 13, BEB on G₀W₀'s levels is off by 22.7%, and misses the limits too. On 7 more (alcohols, oxides of nitrogen and C2H2), which are too few to judge, the two are off by 12.5% and 20.6%, or 16.1% and 19.5% with a rough value for SiMe4.", "The rates, and the cross sections away from the peak, aren't checked.", "On 240 measured photoelectron bands up to 20 eV, of 50 small closed-shell molecules with no metal (matched in order), G₀W₀ is off by a mean of 0.24 eV (1.6%) and at most 1.0 eV, which passes the limit of 3% that was set beforehand. On 58 measured first bands of closed shells, many with heavy atoms, G₀W₀ is off by a mean of 0.15 eV (1.3%) and at most 0.5 eV, which passes the limit of 3% that was set beforehand. Radicals' aren't checked.", "On 16 measured polarisabilities (of hydrides, halides, three metallocenes and OsO4), ωB97M-V is off by a mean of 0.31 Å³ (3.6%), which passes the limit of 6% that was set beforehand, as do its trends. It had no case like this one, so this counts as unchecked."], "vertical_ionisation_energy_eV": {"ωB97M-V": 9.67, "PBE0-D3(BJ)": 9.21, "r²SCAN-D4": 8.97, "B2GP-PLYP-D3(BJ)": 9.58, "CCSD(T)": 9.58}, "Hartree–Fock_orbitals_[binding_eV,kinetic_eV,electrons]": [[10.4, 13.9, 6, "moved to the ionisation energy"], [10.7, 13.5, 6], [11.1, 12.3, 4], [12.8, 11.7, 6], [17.1, 10.6, 2], [24.6, 10.2, 6], [25.8, 8.2, 2]], "BEB_cross_section_Å²": {"10 eV": 0.211, "12 eV": 2.5, "15 eV": 7.35, "20 eV": 13.8, "30 eV": 20.5, "50 eV": 24.0, "70 eV": 23.5, "100 eV": 21.3, "200 eV": 15.3, "500 eV": 8.29, "1000 eV": 4.86}, "its_peak": {"eV": 54, "Å²": 24.1}, "BEB_rate_coefficient_for_Maxwellian_electrons_m³_per_s": {"kT = 2 eV": {"value": 1.2e-15, "with_the_methods'_highest_and_lowest_ionisation_energies": [1.2e-15, 1.6e-15]}, "kT = 3 eV": {"value": 8.9e-15, "with_the_methods'_highest_and_lowest_ionisation_energies": [8.9e-15, 1.1e-14]}, "kT = 5 eV": {"value": 5e-14, "with_the_methods'_highest_and_lowest_ionisation_energies": [5e-14, 5.7e-14]}, "kT = 10 eV": {"value": 2.2e-13, "with_the_methods'_highest_and_lowest_ionisation_energies": [2.2e-13, 2.4e-13]}}, "on_G₀W₀'s_levels": {"G₀W₀_levels_[binding_eV,kinetic_eV,electrons,make-up]": [[9.9, 14.1, 6, "100% I 5p"], [10.2, 13.7, 6, "99% I 5p"], [10.6, 12.4, 4, "99% I 5p"], [12.2, 11.8, 6, "71% I 5p, 22% Sn 5p"], [15.9, 10.8, 2, "41% I 5p, 35% Sn 5s"], [21.4, 10.4, 6, "87% I 5s"], [22.3, 8.2, 2, "74% I 5s, 22% Sn 5s"]], "BEB_cross_section_Å²": {"10 eV": 0.0524, "12 eV": 2.86, "15 eV": 8.21, "20 eV": 14.9, "30 eV": 22.3, "50 eV": 25.8, "70 eV": 25.1, "100 eV": 22.7, "200 eV": 16.2, "500 eV": 8.74, "1000 eV": 5.12}, "its_peak": {"eV": 52, "Å²": 25.8}, "BEB_rate_coefficient_for_Maxwellian_electrons_m³_per_s": {"kT = 2 eV": 1.3e-15, "kT = 3 eV": 9.9e-15, "kT = 5 eV": 5.5e-14, "kT = 10 eV": 2.4e-13}, "agreement": "Its first level, at 9.91 eV, is within 1% of ωB97M-V's vertical ionisation energy without its spin–orbit shift. Its peak is 7% above that on Hartree–Fock's levels, and its rate at kT = 3 eV is 11% above theirs."}, "in_ωB97M-V": {"dipole_moment_D": 0.02, "mean_polarisability_Å³": 27.3}, "atoms_in_ωB97X-D3(BJ)_Å": "Sn 0.000 0.000 0.000; I -1.772 -1.217 -1.489; I 2.321 -0.035 -1.207; I -0.747 2.478 0.372; I 0.186 -1.214 2.309", "run_times": ["ωB97X-D3(BJ) relaxations of a neutral species, with its vibrations, and its single points in four functionals and with spin–orbit coupling, and its ions at that structure, its Hartree–Fock orbitals and its dipole in small fields, in PySCF (5 atoms): 1,618 s on 8 vCPUs (AMD EPYC).", "ωB97X-D3(BJ) single points of a neutral and its cation, with the neutral's Hartree–Fock orbitals and G0W0 levels, in PySCF (5 atoms): 138 s on 8 vCPUs (Intel Xeon)."]}